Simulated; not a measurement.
{"formula": "C18H6Mg3O12", "space_group": "R-3", "property": "electronic permittivity and Born charges", "method": {"name": "HSE06 perturbation theory, with the ions held, on the structure from r²SCAN+rVV10", "program": "dft", "known_error": "In our tests of HSE06 on 19 crystals without moments, the electronic permittivity was typically 2% from the measured one, and at worst 35% too low, but no tested crystal was molecular or hydrogen-bonded."}, "notes": ["The indices and the reflectance, at normal incidence, hold well below the gap and above the vibrations, and the polarisability is by Clausius and Mossotti's relation. A single permittivity is a mean over directions, and the single index and the reflectance follow from the mean electronic permittivity. The principal indices are listed lowest first, and the birefringence is their spread.", "Tensors have x along a and y in the plane of a and b, and a Born tensor is that of the atom at its site's listed position, with a row for each direction of the field. An element's sites are numbered in the structure's order.", "The structure's stability wasn't tested in HSE06.", "The remaining notes are on the crystal's structure and ground state.", "The gap in r²SCAN+rVV10 is typically 20 to 30% too narrow, by our tests."], "structure": {"cell": {"a": 8.488, "c": 17.841}, "sites": [["Mg", "3a", 0, 0, 0], ["Mg", "6c", 0, 0, 0.1619], ["H", "18f", 0.0038, 0.2934, 0.41], ["C", "18f", 0.0017, 0.1649, 0.4059], ["C", "18f", 0.0022, 0.1653, 0.5938], ["C", "18f", 0.0021, 0.3294, 0.9123], ["O", "18f", 0.0024, 0.2, 0.2197], ["O", "18f", 0.0034, 0.1815, 0.9233]], "relaxed_in": "r²SCAN+rVV10", "starting_structure": "a measured one from the Crystallography Open Database"}, "values": {"electronic_permittivity": 3.0, "refractive_index": 1.73, "principal_refractive_indices": [1.491, 1.842, 1.842], "birefringence": 0.35, "reflectance_below_the_gap": 0.072, "electronic_polarisability_Å3_per_formula_unit": 35.5, "electronic_permittivity_tensor": [[3.39, 0, 0], [0, 3.39, 0], [0, 0, 2.22]], "born_charges_e": [{"site": "Mg1", "mean": 2.69, "tensor": [[2.82, -0.23, 0], [0.23, 2.82, 0], [0, 0, 2.42]]}, {"site": "Mg2", "mean": 2.65, "tensor": [[2.88, 0.05, 0], [-0.05, 2.88, 0], [0, 0, 2.19]]}, {"site": "H", "mean": 0.18, "tensor": [[0.18, -0.01, 0.02], [0, 0.17, -0.03], [-0.02, 0.01, 0.19]]}, {"site": "C1", "mean": 0.09, "tensor": [[0.21, 0.18, -0.07], [0.13, 0.09, -0.06], [0.05, -0.01, -0.03]]}, {"site": "C2", "mean": -0.45, "tensor": [[-0.53, 0.13, 0], [0.15, -0.75, -0.01], [-0.02, 0.04, -0.09]]}, {"site": "C3", "mean": 2.07, "tensor": [[3.01, -0.21, -0.28], [-0.12, 2.49, -0.57], [-0.19, -0.59, 0.72]]}, {"site": "O1", "mean": -1.52, "tensor": [[-1.26, 0.41, 0.3], [0.42, -2.36, -0.58], [0.26, -0.47, -0.93]]}, {"site": "O2", "mean": -1.7, "tensor": [[-1.93, 0.94, 0.01], [0.83, -2.2, 0.18], [-0.12, 0.26, -0.99]]}]}, "ground_state": {"method": "r²SCAN+rVV10", "program": "dft", "energy_above_hull_meV_per_atom": 174, "magnetic_order": "none"}, "notes_on_the_results": {"notes": ["The remaining notes are on the crystal's structure and ground state.", "The crystal's relaxation began in space group P-1 with 39 atoms in the primitive cell, and ended within 0.03 Å of the higher symmetry of space group R-3."]}, "run_times": {"this_property": ["HSE06 single point (39 atoms, 8 k-points): 14 s on 16 vCPUs (Intel Xeon).", "HSE06 DFPT permittivity and Born charges with their ground state (39 atoms, 8 k-points, further k-points of its own for the field's response): 73 s on 16 vCPUs (AMD EPYC).", "Together these used 23 vCPU-minutes."]}}